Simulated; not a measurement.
{"formula": "Ba2NiRhZn6", "space_group": "R-3m", "property": "electric field gradients and quadrupole couplings", "method": {"name": "r²SCAN", "program": "our DFT code", "known_error": "In our tests on 74 crystals, 83 quadrupole couplings of various elements lay typically 10% from the measured ones, and within 25% four times in five, though small ones can be far off."}, "notes": ["The gradients are for atoms at rest. Vzz is the tensor's principal value of largest size. A coupling is the size of eQVzz/h, for the isotope's tabulated quadrupole moment Q (Stone, IAEA, INDC(NDS)-0833, 2021).", "The gradient at Ni is less sure than the known error says. In our repeats of gradients over 0.3 × 10²¹ V/m² that passed our other checks, our DFT code's and VASP's sizes differed by over a quarter at 17 of 48 sites of Ni and 12 of 44 of Ir, against 4% of all others."], "caution": "Some of these results are doubtful; see the notes after them.", "structure": {"cell": {"a": 6.634, "c": 16.829}, "sites": [["Ba", "6c", 0, 0, 0.2847], ["Ni", "3a", 0, 0, 0], ["Rh", "3b", 0, 0, 0.5], ["Zn", "18h", 0.1406, 0.8594, 0.1032]], "relaxed_in": "r²SCAN", "starting_structure": "a calculated one from the Alexandria database"}, "values": {"sites": {"Ba": {"Vzz_1e21_V_per_m2": -2.5, "asymmetry": 0.03, "isotope": "137Ba", "quadrupole_coupling_size_MHz": 14.3, "highest_NQR_line_MHz": 7.13}, "Ni": {"Vzz_1e21_V_per_m2": 3.99, "asymmetry": 0.01, "isotope": "61Ni", "quadrupole_coupling_size_MHz": 15.6, "highest_NQR_line_MHz": 7.82}, "Rh": {"Vzz_1e21_V_per_m2": 0.25, "asymmetry": 0.5}, "Zn": {"Vzz_1e21_V_per_m2": -11.3, "asymmetry": 0.09, "Vzz_axis": "towards a neighbouring Rh", "isotope": "67Zn", "quadrupole_coupling_size_MHz": 33.5, "highest_NQR_line_MHz": 10.0}}}, "ground_state": {"method": "r²SCAN", "program": "our DFT code", "energy_above_hull_meV_per_atom": 2, "magnetic_order": "none"}, "notes_on_the_results": {"notes": ["Among the atoms of Zn, Vzz lies along 3 different directions.", "At Ba, Ni and Rh, a coarser mesh of k-points may change the gradient by up to a quarter, or by 0.04 × 10²¹ V/m² where it is small.", "The remaining notes are on the crystal's structure and ground state.", "The crystal's relaxation began in space group C2/m with 10 atoms in the primitive cell, and ended within 0.03 Å of the higher symmetry of space group R-3m."]}, "run_times": {"this_property": ["Our DFT code, r²SCAN single point with electric field gradients, 2 runs (10 atoms): 28 s (10×10×10 k-mesh) and 45 s (2,000 k-points) on 16 vCPUs (AMD EPYC)."]}}